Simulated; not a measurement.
{"formula": "Pt0.75Pd0.25S", "space_group": "P4_2/m", "property": "random alloy", "of": {"alloy": "Pt1-xPdxS", "x": 0.25}, "method": {"name": "r²SCAN on a special quasirandom cell of 128 atoms, at 0 K and without the entropy of mixing; the gap is HSE06's without spin–orbit coupling, self-consistent on one k-point, plus what a dense mesh adds in the end members, and with degenerate band edges averaged", "program": "The DFT code, and icet 4.0 for the arrangement", "known_error": "In our tests on nine compounds of Pd, Pt or Ir without moments, none an oxide, fluoride or chloride, HSE06 missed the measured gap by 0.3 eV on average, either way; in 15 alloys, mostly of tetrahedral semiconductors, its bowing was 0.2 eV off on average."}, "notes": ["A point with no name holds a band edge of an end member, and in the alloy may lie on a valley's slope.", "The distances are means over each shared site's 4 nearest atoms.", "Pd is spread evenly over 3 kinds of site, though real atoms may prefer one.", "The formation energy is relative to fcc Pd (ferromagnetic in r²SCAN, unlike the real metal; the moments lower that metal by about 10 meV per Pd atom), fcc Pt and orthorhombic S₈.", "Coordinates of k are in the reciprocal axes of the conventional cell."], "values": {"band_gap_eV": 1.05, "band_gap_with_spin_orbit_eV": null, "gap_type": "indirect", "valence_top_at": "Z", "conduction_bottom_at": "Γ", "least_direct_gap_eV": 1.23, "gaps_to_the_conduction_edge_at_other_points_eV": {"near k = (0.29, 0.39, 0.5)": 1.39}, "bowing_at_this_x_eV": 0.62, "end_members_gaps_in_this_structure_eV": {"PtS": 1.25, "PdS": 0.85}, "mixing_energy_meV_per_atom": -2.3, "interaction_parameter_eV_per_shared_site": -0.024, "formation_energy_eV_per_atom": -0.501, "density_g_per_cm3": 9.86, "volume_Å3_per_atom": 17.26, "volume_above_vegards_law_percent": 0.1, "mean_nearest_neighbour_distances_Å": {"Pt–S": 2.34, "Pd–S": 2.35}}, "structure": {"cell": {"a": 6.456, "c": 6.624}, "sites": [[{"Pt": 0.75, "Pd": 0.25}, "2c", 0, 0.5, 0], [{"Pt": 0.75, "Pd": 0.25}, "2e", 0, 0, 0.25], [{"Pt": 0.75, "Pd": 0.25}, "4j", 0.4703, 0.2562, 0], ["S", "8k", 0.1935, 0.3075, 0.2273]], "relaxed_in": "r²SCAN", "starting_structure": "one between the relaxed PtS and PdS, both begun in the structure of PtS, which is a calculated one from the Materials Project"}, "ground_state": {"method": "r²SCAN", "program": "dft", "energy_above_hull_meV_per_atom": 25}, "notes_on_the_results": {"notes": ["The gap with spin–orbit coupling has no value, since an end member's gap in r²SCAN is too narrow for the coupling's change to be told. Taken as it stands, the coupling's change of −0.01 eV would give 1.04 eV.", "The bowing is of the gap from Z to Γ, which is 1.25 eV in PtS and 0.91 in PdS.", "Among measured and predicted phases the hull is of PtS (P4_2/mmc) and PdS (P4_2/m), and lies 27 meV per atom below the end members in this structure, from which the mixing energy is taken.", "The structure is the supercell's average, in PtS's symmetry, and the atoms lie up to 0.03 Å from its sites. A learned potential took the relaxation's first steps, and DFT finished it."]}, "run_times": {"this_property": ["r²SCAN single point (16 atoms, 36 k-points, spin-polarised): 3 s on one H100 GPU.", "r²SCAN single point, 2 runs (16 atoms): 4 s (48 k-points) and 12 s (128 k-points) on 4 vCPUs (AMD EPYC 9R45).", "r²SCAN relaxation (16 atoms, 96 k-points, 5 steps): 3 s on one H100 GPU.", "r²SCAN single point with band energies, 2 runs (16 atoms, 96 k-points): 20 s (bands at 87 k-points) and 30 s (bands at 11 k-points) on 4 vCPUs.", "r²SCAN+SOC single point with band energies (16 atoms, 48 k-points, bands at 11 k-points): 34 s on 4 vCPUs (Intel Xeon Platinum 8488C).", "The learned potential PET-MAD, first guess at the structure, which DFT may not use (16 atoms): 12 s on 4 vCPUs (AMD EPYC).", "r²SCAN single point, 6 runs (16 atoms): from 9 s (48 k-points, light settings) to 19 s (64 k-points) on 4 vCPUs (AMD EPYC), summing to 86 s.", "r²SCAN relaxation, 2 runs: 8 s (16 atoms, 96 k-points, 5 steps) and 2.2 min (128 atoms, 2×2×2 k-mesh, 4 steps) on 16 vCPUs (AMD EPYC).", "r²SCAN single point with band energies, 2 runs: 10 s (16 atoms, 96 k-points, bands at 87 k-points) and 64 s (128 atoms, 1 k-point, bands at 6 k-points) on 16 vCPUs (AMD EPYC).", "r²SCAN single point with band energies, 3 runs (16 atoms): from 9 s (8 k-points, bands at 5 k-points) to 11 s (96 k-points, bands at 6 k-points) on 4 vCPUs (AMD EPYC), summing to 29 s.", "The learned potential PET-MAD, relaxations of the shaken end members, with the choice of their supercell (128 atoms): 57 s on 4 vCPUs (AMD EPYC).", "HSE06 single point with band energies, 4 runs (16 atoms, bands at 5 k-points): from 33 s (54 k-points) to 34 s (8 k-points) on 16 vCPUs (AMD EPYC), summing to 2.2 min.", "icet and the learned potential PET-MAD, search for a special quasirandom structure, and its relaxation to start DFT from (128 atoms): 73 s on 4 vCPUs (AMD EPYC).", "r²SCAN+SOC single point with band energies, 2 runs (16 atoms, 8 k-points, bands at 5 k-points): 24 to 25 s each on 4 vCPUs (AMD EPYC).", "HSE06 single point with unfolded bands (128 atoms, 1 k-point, bands at 5 k-points): 96 min on 32 vCPUs (AMD EPYC).", "Together these used 53 vCPU-hours and 6 s of an H100.", "Of these, the runs added for a random alloy's supercell (methods run: r²SCAN, a learned potential, HSE06, r²SCAN+SOC) used 53 vCPU-hours and 6 s of an H100.", "A calculation may also rest on runs that weren't added for it.", "Its runs, timed or not, include those on its pure end members."]}}